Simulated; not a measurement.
{"property": "core-level binding energies and their shifts (XPS)", "surface": "bare GaAs(110)", "species": "What this step leaves on the surface.", "step": "Dissociative adsorption, on bare GaAs(110): N₂H₄ dissociates at a bond to H", "equation": "N₂H₄ → NHNH₂* + H*", "notation": "A star marks what is bound to the surface.", "molecules": ["N₂H₄, hydrazine"], "structure_from": "r²SCAN+rVV10 in our DFT code relaxed it, after a search with a learned potential. Nothing here shows that the step occurs, and the product may have lower forms.", "series": ["Core levels after a step on several surfaces: N₂H₄ dissociates at a bond to H, changing the surface", "Core levels after a step on bare GaAs(110): HY dissociates at a bond to H, changing the molecule HY"], "slab": "The slab was cut from the bulk crystal, with 5 atomic layers and a bare, relaxed back. The lowest 2 are held. Here its cell has 30 Ga, 30 As, 2 N and 4 H in all, on 1.35 nm², which makes 0.74 of the added species per nm².", "definition": "A binding energy is the energy that takes one electron out of that atom's core shell, with the other electrons relaxed and the nuclei held, as in the main line of an X-ray photoelectron spectrum (XPS). It counts from the clean face's vacuum level, with the substrate's own lines held where they are on the clean face, as spectra are aligned in practice. A measured spectrum counts from the sample's Fermi level, and so lies several eV lower, so it's the distances between the lines here, the substrate's included, that compare with one. A shift is this line less the other, so that a positive one is a higher binding energy. Its initial-state part is the change in the depth of the shell's Kohn–Sham level without a hole, and its final-state part is the rest, which is negative where the hole is better screened. Satellites, multiplets and vibrations are left out.", "method": "Plane-wave PAW DFT in VASP 6.6.1, in r²SCAN, HSE06 and PBEsol, all on that one structure, with a cutoff of 450 eV, real-space projectors, Gaussian smearing of 0.05 eV, a shifted 2×2 mesh, and the Coulomb kernel cut off across the vacuum. The PAW files are Ga_d, As_GW, N_GW and H. Each energy is the difference of two self-consistent total energies, with and without the hole (ΔSCF). The hole is spherical and has no spin, and the rest of the core is frozen. The runs have no spin. The electron leaves the slab. Our own classical correction turns the thin slab, with a hole in every cell, into a thick solid with one hole. It treats the hole as a charge in a layered dielectric (after Komsa and Pasquarello, Phys. Rev. Lett. 110, 095505, 2013), whose permittivity is the slab's own answer to a field in r²SCAN. With a hole the bands' fillings are held, with few or no empty bands, so VASP's warnings of too few bands and of their order are expected. The energy is minimised until a step gains under 3 meV, or for at most 16 steps (twice, if those still gain over 30), in PBEsol from the ground state's orbitals, and then in each other functional from the last one's. That aims at the state which grows out of the ground state, though where the hole pulls an empty level down, electrons can drift into it. HSE06 took one point of that mesh, plus r²SCAN's change from there to the whole mesh. Charges are Bader's, from critic2, and count the hole's own. They're only a rough guide to a shift, since a hole makes its atom's basin swell, and the border between two atoms of one element moves easily. So a species' gain of Bader electrons overstates what the hole draws from the slab, most of all where its atom is bonded to the surface. A bond here is a distance within about 0.4 Å of the sum of two covalent radii.", "scale": "The calculation gives only differences, so each functional is made to match one measured line of each element, which no shift depends on: N 1s at 405.52 eV in NH3 gas (as given by Jana and Herbert, 2023); Ga 2p3/2 at 1116.4 eV from the Fermi level in gallium (as given by the X-Ray Data Booklet), with HSE06 made to match r²SCAN on GaMe3 gas instead; As 3d5/2 at 41.7 eV from the Fermi level in arsenic (as given by the X-Ray Data Booklet), with HSE06 made to match r²SCAN on AsH3 gas instead. ", "known_errors": "Our lab check was on bare and ended faces of Si, Ge, diamond and SiC, small organic molecules on Si and Ge, and bare III–V faces. r²SCAN missed 31 measured shifts between two lines of one element in one sample by 0.12 eV on average, or 25% of their mean size (HSE06 by 0.12 eV and PBEsol by 0.14 eV), and by 0.6 at most, and had the right sign in 24 of the 25 of 0.2 eV or more. It missed 6 distances between lines of unlike elements by 0.17 eV on average, or 0.06% (HSE06 by 0.16 eV and PBEsol by 0.24 eV), and by 0.3 at most. In a change of those from one species or surface to another it missed by 0.23 eV, or 25% of the changes' mean size. That met our own marks. It had no case like this one, with such a species on this sort of substrate, so these values' errors may be larger. The scale of Ga and As is set in a metallic crystal, and carries over to other materials less well. On such scales r²SCAN's binding energies of gases were off from measurements by -0.1 to +0.1 eV for Sn, -1.2 to -0.3 eV for Ti, -1.1 to -0.3 eV for Cr, +0.3 to +0.4 eV for Fe and +0.2 to +0.9 eV for Co (at most 0.3%), and no other element was tested. A distance between such a line and another element's has that error too, and shifts between like compounds should be surer. On the molecules by which we chose the PAW files, r²SCAN's shifts differed on average from those of all-electron PySCF, whose whole core relaxes, by 0.04 eV for N (1%; 8 molecules; 0.02 eV in the final-state part alone), 0.04 eV for Ga (2%; 4 molecules; 0.29 eV in the final-state part alone) and 0.07 eV for As (3%; 3 molecules; 0.03 eV in the final-state part alone). In tests on a few insulators and semiconductors, a line moved by 0.03 eV on average and 0.16 at most with the holes twice as far apart, at the same coverage (21 holes, in PBEsol); by 0.03 eV on average and 0.10 at most with a thicker slab (9 holes, in PBEsol); by 0.01 eV on average and 0.08 at most with a finer k-mesh (15 holes, in PBEsol); by 0.03 eV on average and 0.13 at most with a cutoff of 600 eV and exact projectors (9 holes, in r²SCAN). Between our thin slabs of one compound, the distance of the substrate's own lines from each other varies by up to about 0.4 eV (0.7 in SrTiO₃). No shift of a surface species from a free molecule was checked against measurements, and such a one also has the error of the face's vacuum level. The lines are for this coverage, and include the field of the species in the other cells. In three PBEsol tests outside metals, a quarter of the coverage moved a line by 0.14 to 0.37 eV, or 14 to 27% of the species' change to the vacuum level. A line also depends on its structure: bonds 0.02 Å shorter moved one molecule's Hf 4f by 0.22 eV.", "substrate": {"about": "Its own lines are of a hole on one atom near the clean slab's middle, which is only 4 Å under its outermost atoms, moved by their initial-state shifts to the mean of that element's atoms there.", "binding_energy_eV": {"Ga 2p3/2": {"r²SCAN": 1121.82, "HSE06": 1121.84, "PBEsol": 1121.66}, "As 3d5/2": {"r²SCAN": 45.7, "HSE06": 45.74, "PBEsol": 45.76}}, "electronic_permittivity_in_the_slab's_middle_in_r²SCAN": 11.9, "change_of_the_vacuum_level_from_the_clean_face's_in_r²SCAN_eV": -0.39}, "lines": [{"line": "N 1s", "atom": "N1", "which_is": "N in H3N2, bonded to 2 H and N, and to Ga of the surface", "atoms_like_it_with_itself": 1, "bond_lengths_ang": {"H": [1.02, 1.03], "N": [1.47], "surface Ga": [2.2]}, "height_over_the_clean_face's_outermost_heavy_atom_ang": 1.1, "binding_energy_eV": {"r²SCAN": 405.29, "HSE06": 405.33, "PBEsol": 405.27}, "shifts": [{"from": "free N2H4's N bonded to 2 H and N", "eV": {"r²SCAN": -0.67, "HSE06": -0.67, "PBEsol": -0.73}, "initial-state_part_in_r²SCAN_eV": 2.52, "final-state_part_in_r²SCAN_eV": -3.19}], "in_r²SCAN": {"bader_charge_without_and_with_the_hole_e": [-0.88, -1.04], "species'_gain_of_bader_electrons_with_the_hole": 0.41, "correction_for_the_hole's_images_already_included_eV": 2.22}}, {"line": "N 1s", "atom": "N2", "which_is": "N in H3N2, bonded to H and N, and to Ga of the surface", "atoms_like_it_with_itself": 1, "bond_lengths_ang": {"H": [1.02], "N": [1.47], "surface Ga": [1.95]}, "height_over_the_clean_face's_outermost_heavy_atom_ang": 1.2, "binding_energy_eV": {"r²SCAN": 403.29, "HSE06": 403.3, "PBEsol": 403.36}, "shifts": [{"from": "free N2H4's N bonded to 2 H and N", "eV": {"r²SCAN": -2.67, "HSE06": -2.69, "PBEsol": -2.65}, "initial-state_part_in_r²SCAN_eV": 0.62, "final-state_part_in_r²SCAN_eV": -3.29}], "in_r²SCAN": {"bader_charge_without_and_with_the_hole_e": [-0.89, -0.85], "species'_gain_of_bader_electrons_with_the_hole": 0.43, "correction_for_the_hole's_images_already_included_eV": 2.23}}, {"line": "Ga 2p3/2", "atom": "Ga3", "which_is": "surface Ga bonded to 3 As, and to N of the species", "atoms_like_it_with_itself": 1, "bond_lengths_ang": {"As": [2.43, 2.47, 2.51], "species N": [1.95]}, "height_over_the_clean_face's_outermost_heavy_atom_ang": -0.2, "binding_energy_eV": {"r²SCAN": 1121.77, "HSE06": 1121.79, "PBEsol": 1121.61}, "shifts": [{"from": "the substrate's own line", "eV": {"r²SCAN": -0.05, "HSE06": -0.05, "PBEsol": -0.04}, "initial-state_part_in_r²SCAN_eV": -0.41, "final-state_part_in_r²SCAN_eV": 0.36}], "in_r²SCAN": {"bader_charge_without_and_with_the_hole_e": [0.96, 0.96], "correction_for_the_hole's_images_already_included_eV": 2.07}}, {"line": "Ga 2p3/2", "atom": "Ga4", "which_is": "surface Ga bonded to 3 As, and to N of the species", "atoms_like_it_with_itself": 1, "bond_lengths_ang": {"As": [2.41, 2.44, 2.49], "species N": [2.2]}, "height_over_the_clean_face's_outermost_heavy_atom_ang": -0.4, "binding_energy_eV": {"r²SCAN": 1122.15, "HSE06": 1122.19, "PBEsol": 1121.96}, "shifts": [{"from": "the substrate's own line", "eV": {"r²SCAN": 0.33, "HSE06": 0.35, "PBEsol": 0.31}, "initial-state_part_in_r²SCAN_eV": 0.03, "final-state_part_in_r²SCAN_eV": 0.3}], "in_r²SCAN": {"bader_charge_without_and_with_the_hole_e": [0.83, 0.79], "correction_for_the_hole's_images_already_included_eV": 2.05}}, {"line": "As 3d5/2", "atom": "As5", "which_is": "surface As bonded to H and 3 Ga", "atoms_like_it_with_itself": 1, "bond_lengths_ang": {"H": [1.51], "Ga": [2.37, 2.41, 2.43]}, "height_over_the_clean_face's_outermost_heavy_atom_ang": -0.6, "binding_energy_eV": {"r²SCAN": 46.2, "HSE06": 46.22, "PBEsol": 46.2}, "shifts": [{"from": "the substrate's own line", "eV": {"r²SCAN": 0.5, "HSE06": 0.48, "PBEsol": 0.44}, "initial-state_part_in_r²SCAN_eV": 0.02, "final-state_part_in_r²SCAN_eV": 0.48}], "in_r²SCAN": {"bader_charge_without_and_with_the_hole_e": [-0.3, -0.38], "correction_for_the_hole's_images_already_included_eV": 2.06}}], "agreement_of_the_functionals": {"shifts_whose_sign_they_agree_on": 4, "shifts_whose_sign_they_disagree_on": 0, "other_shifts_within_0.1_eV_of_zero_in_one_or_more": 1, "their_mean_span": "0.04 eV, or 5% of the shifts' mean size"}, "clean_face's_top_atoms'_binding_energies_in_r²SCAN_eV": ["As bonded to 3 Ga, 0.0 Å deep: 45.49", "Ga bonded to 3 As, 0.7 Å deep: 1122.11"], "structure": {"about": "In Å, with z along the outward normal. The atoms with lines are numbered, and the rest of the species and the slab's nearest atoms follow.", "cell_ang": [[11.98, 0.0, 0.0], [0.0, 11.295, 0.0], [0.0, 0.0, 21.0]], "atoms": ["N1 0.00 0.00 0.00", "N2 1.45 0.19 0.13", "Ga3 2.49 1.02 -1.29", "Ga4 -1.21 1.11 -1.46", "As5 0.67 2.61 -1.64", "H 1.81 -0.71 0.42", "H -0.40 0.16 0.92", "H -0.17 -0.99 -0.23", "H 0.60 3.46 -0.39", "Ga 0.66 4.00 -3.55", "As -1.30 -0.48 -3.31", "As 2.64 -0.45 -3.28", "As -3.26 2.43 -0.97", "As 0.66 -3.17 -1.13", "As 4.55 2.41 -0.96", "Ga 0.69 -1.92 -3.29"]}, "run_times": ["the ground state of a slab in VASP, in PBEsol and then r²SCAN, with its answer to a field (66 atoms): 1,681 s on 16 vCPUs (AMD EPYC).", "the ground state of a slab in VASP, in PBEsol and then r²SCAN and then HSE06 (66 atoms): 2,437 s on 16 vCPUs (AMD EPYC).", "a core hole of a slab in VASP, in PBEsol and then r²SCAN, 5 runs (66 atoms): 332 to 605 s each on 16 vCPUs (AMD EPYC, Intel Xeon).", "a core hole of a slab in VASP, in PBEsol and then r²SCAN and then HSE06, 5 runs (66 atoms): 666 to 821 s each on 16 vCPUs (AMD EPYC, Intel Xeon)."]}